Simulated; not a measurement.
{"formula": "NiC4N6", "space_group": "P4_2/mnm", "property": "lattice thermal conductivity", "of": {"temperature_K": 300}, "method": {"name": "the phonons' Boltzmann equation with three-phonon, four-phonon and isotope scattering but none by spins, and wave-like tunnelling between branches, on forces from r²SCAN", "program": "The DFT code, phono3py 4.13 and FourPhonon 1.3, with our own scripts for the force constants", "known_error": "In our tests near 300 K, some in PBEsol, crystals that were too anharmonic for this method or had imaginary modes came out at 0.3 to 4 times the measured value."}, "notes": ["The crystal is taken as perfectly ordered, and any mixing of its elements on one kind of site, as in a solid solution, would usually lower the conductivity, and greatly if their masses differ widely.", "The forces are those of the ferromagnetic state that was calculated, at 0 K. Heat that the spins carry is left out, and so is their scattering of phonons. That scattering would lower the lattice's part, above all where the spins are disordered. In our test at 300 K, MnF₂, MnO and MnTe, and NiO and Fe₂O₃ with a U, came out at 0.7 to 1.4 times their measured conductivities, but Cr₂O₃ at 3.4 times.", "An element's sites are numbered in the order in which the structure lists them.", "Wavevectors q are in the reciprocal axes of the conventional cell.", "The remaining notes are on the crystal's structure and ground state.", "r²SCAN can choose the wrong magnetic order, or give one to a crystal that really has none."], "caution": "Some of these results are doubtful; see the notes after them.", "structure": {"cell": {"a": 6.659, "c": 7.284}, "sites": [["Ni", "2a", 0, 0, 0], ["C", "8j", 0.2986, 0.2986, 0.1547], ["N", "4f", 0.229, 0.229, 0], ["N", "8j", 0.3523, 0.3523, 0.2982]], "relaxed_in": "r²SCAN", "starting_structure": "a calculated one from the Materials Cloud three-dimensional crystals database, as copied in the data set Massive Atomic Diversity"}, "values": {"conductivity_W_per_m_K": null}, "ground_state": {"method": "r²SCAN", "program": "dft", "energy_above_hull_meV_per_atom": 323, "magnetic_order": "ferromagnetic"}, "notes_on_the_results": {"notes": ["The conductivity isn't settled, since the calculation gives its phonons a mean width of 11.1% of their frequencies, which is too wide for the method, whose limit is 8%. That width may be the method's error, since the crystal has stiff bonds, with phonons up to 2349 cm⁻¹, and where such bonds swing, as in a molecular ion, this method can overstate four-phonon scattering. Without four-phonon scattering, whose calculated rates are unsure once they are so high, the mean width would be 1.9%. The fitted force constants give no imaginary phonon.", "The solution itself came to 1.45 W/(m K), as a mean over directions. That and the figures below may be far off, and count as no values. In our tests, crystals that were too anharmonic mostly came out at 0.4 to 0.9 times their measured conductivities, but CuI at 4 times. The force constants were fitted to the forces in 62 randomly displaced supercells, with Born charges found by perturbation theory with PBEsol+U, on the crystal as relaxed in that, with a U of 6.2 eV on Ni.", "By direction, the solution came to 0.73 W/(m K) in the plane of a and b, and 2.88 along c.", "The heat capacity is 1.77 MJ/(m³ K). In displacements as large as classical thermal motion's, the cubic forces are 15% of the harmonic ones. The strongest bonds set that figure, which says little of a loosely held atom. Over all the modes, most of which carry little heat, the phonons' widths are on average 11.1% of their frequencies, and would be 1.9% without four-phonon scattering. Four-phonon collisions make 64% of the scattering of those that carry the heat.", "Half of the heat is carried by phonons below 87 cm⁻¹, and nine tenths below 221, in a spectrum that reaches 2349 and whose widest gap runs from 1384 to 2266. Half is carried by free paths of over 3.0 nm, in modes that hold 3.1% of the heat capacity. Half is carried by phonons that are faster than 3.1 km/s, and half by those that live longer than 0.81 ps. These medians follow whichever modes still carry the heat, so more scattering can raise them. Those figures are of the mean over directions. In the worst one, half of the heat is carried by modes that hold 0.46% of the heat capacity, and the carriers' velocities have a median component that way of 2.3 km/s, and their lifetimes a median of 2.1 ps. In the best, those are 2.8%, 3.2 km/s and 0.66 ps.", "By frequency, in steps of 50 cm⁻¹ from zero, the shares of the heat are 31, 27, 24, 7, 6 and 4%, with 1% above 300. By branch, counted from the lowest at each wavevector, the first 6 carry 16, 12, 10, 11, 3 and 5%, and the other 60 together 43%.", "These are the 8 modes with the largest shares of the heat on this mesh of 343 wavevectors, each with its number of equivalent wavevectors, its frequency, speed and lifetime, and their joint share: branch 2 at q = (1/7, 0, 0), ×4, 25 cm⁻¹, 3.3 km/s, 12 ps, 4.0%; branch 4 at q = (0, 0, 1/7), ×2, 68 cm⁻¹, 10 km/s, 2.3 ps, 3.1%; branch 4 at q = (1/7, 0, 1/7), ×8, 72 cm⁻¹, 8.4 km/s, 0.72 ps, 2.5%; branch 1 at q = (1/7, 0, 0), ×4, 20 cm⁻¹, 2.8 km/s, 9.9 ps, 2.4%; branch 2 at q = (1/7, 0, 1/7), ×8, 31 cm⁻¹, 3.3 km/s, 4.4 ps, 2.3%; branch 1 at q = (1/7, 1/7, 1/7), ×8, 22 cm⁻¹, 3.0 km/s, 5.6 ps, 2.1%; branch 1 at q = (2/7, 1/7, 0), ×8, 30 cm⁻¹, 4.0 km/s, 2.6 ps, 1.6%; branch 3 at q = (1/7, 1/7, 1/7), ×8, 40 cm⁻¹, 3.1 km/s, 3.7 ps, 1.6%. The modes nearest Γ also stand for the longer waves that the mesh misses, so their shares, and those of the lowest frequencies, depend on the mesh. The four-phonon rates are sampled at random, so the lifetime and share of a mode that is scattered mostly that way can be far off.", "It would be 197% higher without four-phonon scattering, the same with one isotope of each element, and the same by relaxation times, which treat every collision as resisting the flow. The rise without four-phonon scattering is more than those collisions' share suggests, partly since it rests on modes with little other scattering, which are sampled coarsely. Tunnelling between modes gives 33% of it, or 0.47 W/(m K), which is left out of the shares of the heat above. Our own correction for the longest sound waves, which phono3py's mesh samples poorly, gives 7% of the conductivity. In grains of 100 nm, whose walls scatter every phonon, it is 1.37 W/(m K), or 94% as much. That includes 0.47 W/(m K) of tunnelling, which was calculated again with the walls' scattering added to the modes' widths. Of the heat in those grains, tunnelling aside, half is carried below 91 cm⁻¹ and nine tenths below 224, and the lowest three branches carry 35%. With tunnelling, the conductivity within such a grain is 0.67 W/(m K) along a, 0.67 along b and 2.78 along c. Tunnelling isn't calculated again for the mean values without four-phonon scattering and with one isotope of each element, but is held at 0.47 W/(m K).", "By the fitted force constants, the lowest optical mode at Γ is 27 cm⁻¹, moving the atoms mostly perpendicular to c, with 62% of its kinetic energy on N (32% on N1 and 30% on N2) and 38% on C; and the lowest mode of the waves that double the cell, at M, is 37 cm⁻¹, moving the atoms mostly perpendicular to c, with 45% of its kinetic energy on N (33% on N2 and 12% on N1), 39% on Ni and 16% on C. Under 40 cm⁻¹ the fit can be off by tens of cm⁻¹, and can hide a weak instability. A mode can be low because its atoms are heavy, so these shares needn't show which atom is held most loosely.", "At 300 K its phonons are strongly damped. Heat then also shifts their frequencies, which is left out, and can change the value by a third or more. The widths and the four-phonon share may be too high, and the conductivity too low, since the crystal has stiff bonds, with phonons up to 2349 cm⁻¹, and where such bonds swing, as in a molecular ion, this method can overstate four-phonon scattering.", "In its harmonic spectrum, by frozen waves, a mode at Γ or on the zone's boundary is too soft, beside the calculation's noise, to be sure of its frequency or that it's real.", "The remaining notes are on the crystal's structure and ground state.", "Without a U, the gap in r²SCAN of a compound with moments on an open d shell can be several times too narrow."]}, "run_times": {"this_property": ["Drawing of randomly displaced supercells: 2 s on 4 vCPUs (AMD EPYC).", "r²SCAN single point, 66 runs (spin-polarised): from 6 s (66 atoms, 4 k-points) to 34 s (110 atoms, 2×2×2 k-mesh) on 16 vCPUs, summing to 18 min.", "PBEsol+U single point, 2 runs (22 atoms, spin-polarised): 12 s (36 k-points) and 19 s (108 k-points) on 4 vCPUs (AMD EPYC).", "PBEsol+U relaxation (22 atoms, 36 k-points, spin-polarised, 7 steps): 12 s on 16 vCPUs (AMD EPYC).", "PBEsol+U single point with band energies (22 atoms, 108 k-points, bands at 42 k-points, spin-polarised): 14 s on 16 vCPUs (AMD EPYC).", "PBEsol+U single point with band energies (22 atoms, 108 k-points, bands at 3 k-points, spin-polarised): 18 s on 4 vCPUs (AMD EPYC).", "PBEsol+U DFPT permittivity and Born charges with their ground state (22 atoms, 48 k-points, further k-points of its own for the field's response, spin-polarised): 33 s on 16 vCPUs (AMD EPYC).", "phono3py and FourPhonon, phonon Boltzmann transport with three-phonon scattering and randomly sampled four-phonon processes, after a fit of force constants to given forces (22 atoms, 343 three-phonon q-points): 3.4 min on 16 vCPUs (AMD EPYC).", "Together these used 6.1 vCPU-hours."]}}